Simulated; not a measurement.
{"formula": "SrCO3", "space_group": "P2_1/m", "property": "effective masses", "method": {"name": "r²SCAN without spin–orbit coupling or phonons, as the bare bands' conductivity masses, averaged over each edge's carriers at 300 K", "program": "The DFT code and BoltzTraP2 26.3.1", "known_error": "In our tests against HSE06 with spin–orbit coupling, r²SCAN's mean masses were 8% off for the electrons of 12 semiconductors and 13% off for the holes of nine, which were mostly too light."}, "notes": ["A carrier's mass is the harmonic mean over directions.", "The distance to the next band is the least at one k-point, among the states within 0.1 eV of the edge.", "Coordinates of k are in the reciprocal axes of the conventional cell.", "The remaining notes are on the crystal's structure and ground state.", "The gap in r²SCAN is typically 20 to 30% too narrow, by our tests."], "values": {"electron_mass_mₑ": 1.3, "electron_masses_by_direction_mₑ": {"along b": 0.92, "at 6° from the normal to the ab plane": 0.96, "at 6° from a": 7.2}, "electron_density_of_states_mass_mₑ": 2.6, "effective_density_of_conduction_states_at_300_K_per_cm3": 1.1e+20, "conduction_bottom_at": "near k = (0.33, 0, −0.38)", "distance_to_the_next_conduction_band_eV": 0.52, "hole_mass_mₑ": 2.1, "hole_masses_by_direction_mₑ": {"along b": 1.5, "at 16° from the normal to the bc plane": 1.6, "at 16° from c": 9.7}, "hole_density_of_states_mass_mₑ": 2.8, "effective_density_of_valence_states_at_300_K_per_cm3": 1.2e+20, "valence_top_at": "zone-boundary point k = (0.5, 0, 0)", "distance_to_the_next_valence_band_eV": 0.37}, "structure": {"cell": {"a": 4.298, "b": 5.081, "c": 6.419, "beta": 108.22}, "sites": [["Sr", "2e", 0.1082, 0.25, 0.2723], ["C", "2e", 0.5014, 0.25, 0.746], ["O", "2e", 0.8029, 0.25, 0.8683], ["O", "4f", 0.3554, 0.0307, 0.6786]], "relaxed_in": "r²SCAN", "starting_structure": "a calculated one from the Open Quantum Materials Database"}, "ground_state": {"method": "r²SCAN", "program": "dft", "energy_above_hull_meV_per_atom": 18, "magnetic_order": "none"}, "notes_on_the_results": {"notes": ["The remaining notes are on the crystal's structure and ground state.", "The crystal's relaxation began in space group P2_1/c with 20 atoms in the primitive cell, and ended within 0.03 Å of the higher symmetry of space group P2_1/m.", "The crystal lies 18 meV per atom above another structure of this formula, a measured one (COD 9008198) in space group Pnma."]}, "run_times": {"this_property": ["r²SCAN single point with band energies, 2 runs (10 atoms, 72 k-points): 5 s (bands at 1 k-point) and 14 s (bands at 124 k-points) on 4 vCPUs (AMD EPYC).", "r²SCAN single point with band energies, 4 runs (10 atoms, 72 k-points): from 6 s (bands at 280 k-points) to 6 s (bands at 320 k-points) on 16 vCPUs (AMD EPYC), summing to 24 s.", "BoltzTraP2, band interpolation and Boltzmann transport (10 atoms, 4 bands, 610 irreducible k-points): 12 s on 4 vCPUs (AMD EPYC).", "Together these used 8.5 vCPU-minutes."]}}